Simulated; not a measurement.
{"material": "amorphous SiO₂/largely crystalline HfO₂ with an oxide layer of 50% La and 50% Li", "family": "dipole layers between amorphous silica and largely crystalline hafnia", "design": {"dopant": "La", "codopant": "Li", "share": 50}, "added_cations_1e14_per_cm2": {"La": 3.63, "Li": 3.63}, "method": "Learned potentials made this structure. NEP89 quenched the two films, and PET-MAD relaxed them, and then, with every mass set to 25 u, melted the middle of the stack at 5000 K, held it at 3200 K for 4.5 ps, cooled it to 1400 K in 9 ps and then to 100 K, and relaxed it. r²SCAN at 500 eV (PAW, Γ point, dipole correction) then relaxed it for up to 12 steps, towards 0.12 eV/Å. Atoms tagged 0 stayed where the potentials put them, and those tagged 2 moved as one body. The undoped stacks' and crystalline oxides' values were calculated beforehand in the DFT code, with the same PAW files. A threshold shift is the vacuum step of a blank, which is the same stack with a layer of HfO₂, less this stack's.", "check_against_measurements": "This method missed its check: for six elements, differences between mean shifts were 0.32 V off, where 0.25 was allowed and predicting no change gives 0.44. That supports a large change's direction, and not its size. The other quantities are unchecked. No measured shift was compared for Li.", "limits": "There is no silicon channel, gate metal or fixed charge, and the layer was put at the interface by hand. The potentials have no explicit long-range electrostatics. PET-MAD's energies favour large dipoles more than r²SCAN's do, so it probably exaggerates differences between layers. The slab's free faces can set its gap. The melt's height is fixed by an assumed volume for each oxide, which the added thickness mostly repeats.", "note": "This is one small glass. Its step scatters from glass to glass by 0.6 to 1.2 V, depending on the layer, so only the mean of many is a prediction. A state's shares are as the DFT code divides it among the atoms, and another division would give other shares.", "zero_of_the_shifts": "The blank only adds HfO₂ to HfO₂, which should shift nothing, yet its vacuum step lies 0.26 ± 0.05 V from that of the stack with no layer, for an unknown cause. So the zero of these shifts is unsure by about that much, and those from the blank were mostly more negative than the measured ones.", "threshold_shift_of_all_cells_V": {"mean": -0.989, "standard_error": 0.079, "cells": 128, "mean_from_the_stack_with_no_layer": -0.724}, "r2SCAN": {"vacuum_step_hafnia_less_silica_eV": -1.105, "slab_gap_eV": 4.427, "highest_filled_state_shares": {"O": 0.95, "Si": 0.0, "Hf": 0.04, "Li": 0.0, "La": 0.0}, "lowest_empty_state_shares": {"O": 0.38, "Si": 0.0, "Hf": 0.33, "Li": 0.0, "La": 0.29}, "threshold_shift_V": -0.42, "largest_force_left_eV_per_angstrom": 0.116, "dopants": {"La": {"effective_coordination_number": 5.35, "oxygen_bond_angstrom": 2.433, "share_of_its_oxygens_on_Si": 0.16, "share_of_its_oxygens_on_Hf": 0.89}, "Li": {"effective_coordination_number": 2.51, "oxygen_bond_angstrom": 1.901, "share_of_its_oxygens_on_Si": 0.71, "share_of_its_oxygens_on_Hf": 0.43}}, "Si_O_Si_bridges": 43, "oxygens_on_one_Si": 10, "O_O_bonds": 0}, "structure_from_the_learned_potentials": {"cell_angstrom": [10.5, 10.5, 29.0], "elements": "O Si Si O O O Si O O O O Si O Si Si O Si Si O O O Si Si O O O O O O O O O Si O O O Si Si O O O Si O O O O Si O Si O Si O O O O Si O O Si Si O O Si Si O O Si O Si O O O Hf O O Hf O O Hf O O O Hf Hf Hf O O Hf O O Hf O O Hf O O O Hf O O O O O O Hf Hf O O O O O O O O O O O Hf Hf O O O O O O Hf Hf O O Hf O O Hf Hf Hf O O O O Hf O Hf Hf Hf Li Li La O O O O O La Li La La O O O Li", "tags": "1101111001111010111110111011011110010100000000110000011001111100100100001221221122211221221112221111111221112112122212211121221222112222211112211111111111111111", "positions_angstrom": [[1.33, 2.493, 10.037], [1.681, 8.082, 9.645], [0.545, 3.571, 9.077], [1.184, 0.83, 12.386], [10.376, 4.576, 10.151], [0.535, 10.189, 15.663], [7.193, 2.506, 10.751], [4.433, 6.752, 5.49], [5.133, 9.379, 5.986], [7.374, 9.943, 9.8], [4.836, 5.47, 9.732], [10.232, 4.864, 11.745], [9.697, 4.868, 14.748], [8.955, 9.348, 7.127], [6.866, 2.649, 13.949], [5.259, 4.156, 5.546], [10.087, 8.695, 11.614], [7.959, 6.743, 11.513], [0.5, 8.683, 12.955], [7.022, 4.027, 10.182], [2.733, 1.224, 14.615], [8.358, 6.497, 8.38], [3.544, 10.061, 11.272], [7.12, 2.601, 12.34], [5.935, 1.617, 10.262], [4.256, 7.725, 7.928], [8.482, 6.689, 9.961], [0.947, 5.653, 12.373], [6.817, 6.023, 8.304], [6.013, 1.406, 14.467], [8.666, 8.101, 12.079], [4.978, 9.671, 10.623], [5.907, 0.108, 9.688], [9.848, 2.943, 8.103], [9.446, 10.3, 8.341], [2.458, 9.222, 10.441], [4.066, 5.213, 5.924], [1.938, 1.89, 11.438], [5.896, 3.523, 7.957], [5.955, 1.586, 6.031], [10.474, 4.151, 5.814], [6.244, 3.152, 6.411], [1.408, 8.662, 8.164], [2.59, 8.597, 5.923], [10.284, 9.016, 6.201], [8.441, 7.936, 7.701], [2.071, 2.62, 14.155], [9.789, 10.14, 10.948], [6.064, 0.06, 6.645], [7.864, 3.404, 6.224], [1.165, 8.214, 6.631], [2.559, 4.74, 5.477], [1.379, 4.453, 7.98], [8.522, 1.755, 10.165], [3.489, 9.602, 12.819], [1.242, 4.994, 6.428], [0.971, 6.608, 6.46], [2.55, 6.696, 9.574], [9.679, 3.392, 14.066], [8.822, 0.19, 9.794], [6.448, 6.684, 11.973], [8.798, 5.515, 12.155], [9.262, 3.897, 6.888], [3.867, 6.323, 8.717], [3.311, 1.144, 10.997], [5.434, 0.229, 8.144], [4.122, 8.143, 6.329], [0.325, 7.809, 10.458], [6.134, 4.733, 9.018], [9.126, 5.378, 7.53], [7.634, 10.082, 6.488], [3.843, 5.244, 7.523], [3.432, 6.802, 15.285], [5.616, 7.694, 21.707], [5.614, 10.418, 21.513], [0.081, 1.522, 16.566], [9.115, 7.694, 21.705], [7.367, 5.208, 23.468], [2.263, 5.83, 19.249], [7.501, 1.258, 19.831], [9.118, 10.417, 21.514], [0.365, 2.767, 23.518], [9.115, 3.915, 23.095], [9.124, 10.439, 19.332], [9.04, 6.96, 18.999], [3.864, 5.208, 23.468], [9.113, 2.443, 21.705], [0.004, 5.407, 16.523], [3.864, 8.017, 23.52], [7.365, 2.766, 23.523], [1.334, 8.612, 16.933], [1.766, 1.86, 17.599], [1.541, 4.757, 17.715], [9.117, 9.164, 23.097], [0.366, 8.016, 23.52], [0.366, 10.459, 23.47], [3.733, 4.284, 18.953], [3.249, 3.635, 17.032], [2.61, 7.261, 17.867], [5.936, 6.396, 17.965], [7.411, 6.163, 19.958], [1.352, 6.656, 15.486], [9.03, 1.1, 17.7], [0.364, 5.209, 23.468], [2.116, 3.914, 23.094], [1.693, 9.995, 13.869], [10.008, 3.393, 16.989], [4.588, 2.165, 17.144], [7.365, 10.457, 23.47], [3.859, 1.225, 19.814], [5.106, 7.859, 15.906], [9.117, 5.168, 21.51], [4.041, 6.602, 19.936], [2.116, 10.417, 21.513], [5.616, 5.168, 21.512], [5.616, 2.443, 21.708], [10.206, 7.363, 17.287], [5.616, 3.915, 23.095], [7.365, 6.579, 21.994], [4.276, 5.205, 16.291], [6.319, 4.134, 14.318], [0.356, 6.45, 19.83], [2.116, 2.443, 21.705], [0.214, 1.36, 19.897], [3.865, 2.767, 23.521], [3.865, 1.328, 21.996], [5.605, 5.148, 19.425], [7.366, 8.016, 23.522], [2.114, 5.168, 21.512], [2.116, 9.164, 23.096], [0.468, 9.7, 18.552], [2.925, 9.822, 17.842], [0.364, 6.578, 21.994], [5.616, 9.165, 23.097], [0.364, 1.328, 21.995], [2.115, 7.695, 21.704], [3.865, 10.458, 23.471], [5.811, 10.412, 17.804], [6.504, 3.472, 18.764], [2.015, 0.55, 19.145], [2.691, 8.831, 15.276], [7.364, 1.329, 21.996], [3.865, 6.579, 21.994], [5.592, 1.554, 18.831], [2.654, 5.19, 12.611], [4.921, 7.627, 12.417], [6.546, 5.801, 15.909], [8.41, 2.528, 14.566], [10.01, 3.397, 12.491], [2.335, 3.065, 12.582], [2.471, 3.803, 15.134], [0.438, 2.408, 14.602], [4.687, 0.106, 15.664], [0.486, 6.791, 13.716], [8.86, 3.31, 19.024], [4.843, 8.368, 18.412], [3.985, 6.299, 13.51], [8.217, 8.741, 18.977], [8.679, 5.458, 17.656], [5.63, 5.239, 12.812]]}, "structure_after_r2SCAN": {"cell_angstrom": [10.5, 10.5, 29.0], "elements": "O Si Si O O O Si O O O O Si O Si Si O Si Si O O O Si Si O O O O O O O O O Si O O O Si Si O O O Si O O O O Si O Si O Si O O O O Si O O Si Si O O Si Si O O Si O Si O O O Hf O O Hf O O Hf O O O Hf Hf Hf O O Hf O O Hf O O Hf O O O Hf O O O O O O Hf Hf O O O O O O O O O O O Hf Hf O O O O O O Hf Hf O O Hf O O Hf Hf Hf O O O O Hf O Hf Hf Hf Li Li La O O O O O La Li La La O O O Li", "tags": "1101111001111010111110111011011110010100000000110000011001111100100100001221221122211221221112221111111221112112122212211121221222112222211112211111111111111111", "positions_angstrom": [[1.386, 2.525, 10.015], [1.714, 8.101, 9.638], [0.545, 3.571, 9.077], [1.358, 0.899, 12.366], [10.404, 4.61, 10.127], [0.95, 10.278, 15.666], [7.305, 2.54, 10.707], [4.433, 6.752, 5.49], [5.133, 9.379, 5.986], [7.446, 9.967, 9.819], [4.837, 5.468, 9.733], [10.393, 4.951, 11.714], [10.064, 4.995, 14.742], [8.955, 9.348, 7.127], [7.161, 2.792, 13.877], [5.259, 4.156, 5.546], [10.198, 8.789, 11.653], [8.108, 6.812, 11.499], [0.641, 8.785, 12.976], [7.068, 4.054, 10.156], [3.025, 1.302, 14.512], [8.358, 6.497, 8.38], [3.625, 10.094, 11.171], [7.388, 2.642, 12.281], [6.04, 1.633, 10.266], [4.256, 7.725, 7.928], [8.564, 6.726, 9.941], [1.151, 5.733, 12.257], [6.817, 6.023, 8.304], [6.304, 1.557, 14.397], [8.774, 8.183, 12.094], [5.064, 9.668, 10.571], [5.987, 0.133, 9.668], [9.848, 2.943, 8.103], [9.446, 10.3, 8.341], [2.529, 9.254, 10.375], [4.066, 5.213, 5.924], [2.076, 1.949, 11.382], [5.896, 3.523, 7.957], [5.955, 1.586, 6.031], [10.474, 4.151, 5.814], [6.244, 3.152, 6.411], [1.408, 8.662, 8.164], [2.59, 8.597, 5.923], [10.284, 9.016, 6.201], [8.441, 7.936, 7.701], [2.396, 2.719, 14.069], [9.882, 10.22, 10.961], [6.064, 0.06, 6.645], [7.864, 3.404, 6.224], [1.165, 8.214, 6.631], [2.559, 4.74, 5.477], [1.379, 4.453, 7.98], [8.611, 1.792, 10.09], [3.633, 9.64, 12.714], [1.242, 4.994, 6.428], [0.971, 6.608, 6.46], [2.554, 6.7, 9.572], [9.988, 3.516, 14.068], [8.891, 0.215, 9.798], [6.595, 6.75, 11.927], [8.976, 5.614, 12.164], [9.262, 3.897, 6.888], [3.867, 6.323, 8.717], [3.409, 1.172, 10.87], [5.434, 0.229, 8.144], [4.122, 8.143, 6.329], [0.382, 7.87, 10.496], [6.134, 4.733, 9.018], [9.126, 5.378, 7.53], [7.634, 10.082, 6.488], [3.843, 5.244, 7.523], [3.846, 6.942, 15.156], [6.261, 7.84, 21.597], [6.26, 10.564, 21.403], [0.676, 1.658, 16.525], [9.761, 7.84, 21.595], [8.013, 5.354, 23.358], [2.895, 5.989, 19.133], [8.115, 1.394, 19.737], [9.763, 10.563, 21.404], [1.01, 2.913, 23.408], [9.761, 4.061, 22.985], [9.737, 10.581, 19.251], [9.678, 7.118, 18.951], [4.51, 5.355, 23.358], [9.759, 2.59, 21.595], [0.54, 5.52, 16.461], [4.51, 8.163, 23.41], [8.01, 2.912, 23.414], [1.864, 8.768, 16.905], [2.387, 1.999, 17.515], [2.112, 4.905, 17.645], [9.762, 9.31, 22.987], [1.012, 8.162, 23.41], [1.012, 10.605, 23.361], [4.356, 4.47, 18.8], [3.8, 3.785, 16.918], [3.207, 7.388, 17.707], [6.554, 6.463, 17.768], [7.993, 6.36, 19.848], [1.815, 6.722, 15.347], [9.628, 1.235, 17.629], [1.01, 5.355, 23.358], [2.762, 4.06, 22.985], [1.94, 10.073, 13.822], [10.61, 3.513, 16.928], [5.161, 2.339, 17.057], [8.011, 10.603, 23.361], [4.495, 1.38, 19.711], [5.582, 8.0, 15.729], [9.763, 5.314, 21.401], [4.686, 6.769, 19.811], [2.762, 10.563, 21.404], [6.262, 5.314, 21.402], [6.262, 2.589, 21.598], [10.78, 7.502, 17.226], [6.262, 4.061, 22.985], [8.01, 6.725, 21.885], [4.75, 5.354, 16.098], [6.598, 4.284, 14.161], [1.014, 6.632, 19.747], [2.762, 2.589, 21.596], [0.852, 1.532, 19.795], [4.511, 2.913, 23.411], [4.511, 1.474, 21.886], [6.24, 5.294, 19.304], [8.012, 8.162, 23.412], [2.76, 5.314, 21.402], [2.761, 9.31, 22.986], [1.091, 9.836, 18.544], [3.514, 9.97, 17.739], [1.01, 6.724, 21.884], [6.262, 9.311, 22.987], [1.01, 1.474, 21.885], [2.761, 7.841, 21.594], [4.511, 10.604, 23.362], [6.375, 10.549, 17.679], [7.115, 3.61, 18.683], [2.649, 0.704, 19.07], [3.1, 8.968, 15.193], [8.01, 1.475, 21.887], [4.51, 6.725, 21.884], [6.207, 1.694, 18.697], [2.884, 5.32, 12.445], [5.098, 7.767, 12.25], [7.037, 5.988, 15.655], [8.68, 2.714, 14.547], [10.24, 3.5, 12.482], [2.574, 3.13, 12.482], [2.874, 3.866, 15.055], [0.767, 2.528, 14.544], [5.042, 0.238, 15.609], [0.86, 6.872, 13.645], [9.47, 3.454, 18.972], [5.467, 8.457, 18.21], [4.206, 6.429, 13.346], [8.849, 8.894, 18.88], [9.334, 5.565, 17.687], [5.747, 5.334, 12.737]]}, "run_times": ["melt and quench of 2 cells with the learned potential PET-MAD, 64 runs (160 atoms): 3,018 to 5,734 s each on 4 vCPUs (AMD EPYC, Intel Xeon).", "r²SCAN relaxation, 128 runs (160 atoms): 147 to 932 s each on 16 vCPUs (AMD EPYC, Intel Xeon).", "HSE06 single point, 4 runs (160 atoms): 391 to 880 s each on 16 vCPUs (AMD EPYC, Intel Xeon)."]}